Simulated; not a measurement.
{"formula": "Cs3As", "space_group": "P6_3cm", "property": "electric field gradients and quadrupole couplings", "method": {"name": "r²SCAN+rVV10", "program": "dft", "known_error": "In our tests on 74 crystals, 83 quadrupole couplings of various elements lay typically 10% from the measured ones, and within 25% four times in five, though small ones can be far off."}, "notes": ["The gradients are for atoms at rest. Vzz is the tensor's principal value of largest size. A coupling is the size of eQVzz/h, for the isotope's tabulated quadrupole moment Q (Stone, IAEA, INDC(NDS)-0833, 2021). A site's number counts its element's sites in the structure's order."], "caution": "The crystal's structure or ground state is in some doubt; see the notes after the results.", "values": {"sites": {"Cs1": {"Vzz_1e21_V_per_m2": 13.0, "asymmetry": 0.0, "isotope": "133Cs", "quadrupole_coupling_size_MHz": 1.08, "highest_NQR_line_MHz": 0.231}, "Cs2": {"Vzz_1e21_V_per_m2": 13.7, "asymmetry": 0.0, "isotope": "133Cs", "quadrupole_coupling_size_MHz": 1.14, "highest_NQR_line_MHz": 0.244}, "Cs3": {"Vzz_1e21_V_per_m2": 9.88, "asymmetry": 0.8, "isotope": "133Cs", "quadrupole_coupling_size_MHz": 0.819, "highest_NQR_line_MHz": 0.164}, "Cs4": {"Vzz_1e21_V_per_m2": -7.77, "asymmetry": 0.23, "isotope": "133Cs", "quadrupole_coupling_size_MHz": 0.644, "highest_NQR_line_MHz": 0.137}, "As": {"Vzz_1e21_V_per_m2": -1.66, "asymmetry": 0.67, "Vzz_axis": "at 13° to its shortest bond (to Cs)", "isotope": "75As", "quadrupole_coupling_size_MHz": 12.5, "highest_NQR_line_MHz": 6.68}}}, "structure": {"cell": {"a": 10.652, "c": 11.097}, "sites": [["Cs", "2a", 0, 0, 0], ["Cs", "4b", "1/3", "2/3", 0.1554], ["Cs", "6c", 0.29, 0, 0.2556], ["Cs", "6c", 0.3705, 0, 0.926], ["As", "6c", 0.3271, 0, 0.5894]], "relaxed_in": "r²SCAN+rVV10", "starting_structure": "a measured one from the Crystallography Open Database"}, "ground_state": {"method": "r²SCAN+rVV10", "program": "dft", "energy_above_hull_meV_per_atom": 0, "magnetic_order": "none"}, "notes_on_the_results": {"notes": ["By Löwdin's projections, As's p orbital along the axis of Vzz holds 1.31 electrons, and the two across it 1.30 each on average. These counts move charge from anions to cations, so they compare only between sites with like neighbours, and to about 0.03 electron. In our tests an imbalance of under 0.2 electron followed the gradient poorly.", "The remaining notes are on the crystal's structure and ground state.", "In r²SCAN+rVV10, a gap as narrow as this crystal's is often half the real one, or less."]}, "run_times": {"this_property": ["r²SCAN+rVV10 single point with electric field gradients (24 atoms, 4×4×4 k-mesh): 33 s on 16 vCPUs (AMD EPYC).", "r²SCAN+rVV10 single point (24 atoms, 4×4×4 k-mesh): 48 s on 16 vCPUs (AMD EPYC).", "Together these used 22 vCPU-minutes."]}}